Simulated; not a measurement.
{"formula": "RhSbSe", "space_group": "P2_13", "property": "point defect", "of": {"defect": "I on Se's site"}, "method": {"name": "DD-RSH-CAM supercell at one k-point, with the atoms held where r²SCAN left them after a search in PBEsol, and corrected for its size", "program": "VASP 6.6.1, with our DFT code for the band gap and the permittivities, and pydefect 0.10.1 for the correction", "known_error": "Seventeen donors' levels were 0.19 eV from measured ones on average, but the six deeper than 0.1 eV were 0.4 off and the worst 1.7."}, "notes": ["Charges from +1 to −1 were calculated, in a supercell of 48 atoms whose images lie 10.8 Å apart. There, at one mean-value k-point, away from Γ, VASP relaxed ten defect structures with PBEsol, and then, with r²SCAN, the best at each charge that the defect held. A relaxation stops, often at its first step in the second functional, once it is predicted to gain under 4 meV more in the first or 8 meV in the second, and that gain is counted. One that runs out of steps may have up to 50 meV left. The size correction (after Kumagai and Oba) uses a static permittivity of 25.", "Only the nearest neighbours are listed, so longer bonds may be left out.", "A shallow level's depth isn't the hybrid's own, since the model takes its mass and permittivity from the study in r²SCAN."], "caution": "Some of these results are doubtful; see the notes after them.", "structure": {"cell": {"a": 6.224}, "sites": [["Rh", "4a", 0.2539, 0.2539, 0.2539], ["Sb", "4a", 0.6271, 0.6271, 0.6271], ["Se", "4a", 0.8713, 0.8713, 0.8713]], "relaxed_in": "r²SCAN", "starting_structure": "a calculated one from the Materials Project"}, "values": {"host_band_gap_eV": 1.01, "stable_charges": [1, 0], "further_charges_may_be_stable": true, "transition_levels": [{"charges": "+1/0", "above_valence_band_eV": 0.96, "below_conduction_band_eV": 0.05, "kind": "shallow donor"}]}, "ground_state": {"method": "r²SCAN", "program": "our DFT code", "energy_above_hull_meV_per_atom": 0, "magnetic_order": "none"}, "notes_on_the_results": {"notes": ["VASP then ran DD-RSH-CAM on two of the defect's structures and on the perfect cell, with the atoms held. Those are the states that were stable in r²SCAN or might become so, and the hybrid hasn't tested any other charge. The valence-band top is the perfect cell's highest level, moved by r²SCAN's step from its k-point to the true top, and the gap of 1.0 eV is DD-RSH-CAM's by our DFT code. These values leave out spin–orbit coupling, which narrows the ground state's gap by 0.05 eV. DD-RSH-CAM's share of exact exchange falls from 100% at short range to 5% at long range, which is the inverse of the crystal's electronic permittivity, and is half way between at 0.4 Å. Where a band edge is made of d levels whose shell isn't full, DD-RSH-CAM's gap can be far too wide: by 1 to 3 eV in the monoxides from MnO to NiO (Liu et al., 2020, J. Phys.: Condens. Matter 32, 015502). In our tests it is 0.7 eV too wide in TiO₂, whose shell is empty, and in LiCoO₂, whose cobalt has no moment, it is 6.5 eV where HSE06 gives 4.2.", "As the Fermi level rises through the gap, the defect's charge goes from +1 to 0. (+1/0) is shallow: no deeper state of its electron was found, and a hydrogen-like model with a calculated band mass of 2.3 free-electron masses binds it by roughly 0.051 eV. No negative state was found to be stable in the gap.", "Counting from the valence-band top, the study from r²SCAN's energies, in HSE06's gap of 1.2 eV, has (+1/0) shallow, about 0.051 eV from the conduction-band bottom by a hydrogen-like model.", "At a charge of +1, it has 3 Rh at 2.63 Å and 1 Sb at 2.85 Å, where Se had 3 Rh at 2.57 Å and 1 Sb at 2.63 Å.", "In DD-RSH-CAM some of the charge is in a band at a charge of 0, so that state is left out.", "This method can miss carriers that trap themselves on low-spin Co in its oxides, so it may miss one on Rh here, and a shallow level may in truth be deep. At a charge of −1 the extra electrons spread widely from each of the search's usual starting structures that settled in PBEsol, whose conduction band lies too low. So four distorted starting structures were relaxed again at a k-point where that band lies 0.12 eV higher. None gave a settled structure with those electrons localised in the gap. A DX centre isn't ruled out.", "These further numbers aren't settled. A state at a charge of 0 isn't counted, since some of the charge is in a band. If it is counted, then by DD-RSH-CAM's own states, at +1 and 0, (+1/0) lies 0.09 eV below the conduction-band bottom. The energy of so spread an electron depends on the cell. At its one k-point, the perfect crystal's lowest empty level lies 0.15 eV above the conduction-band bottom, and the electron gains up to 0.10 eV by exchange with itself.", "The remaining notes are on the crystal's structure and ground state.", "Without spin–orbit coupling, a narrow gap in r²SCAN of a compound of Sb, Te, Hg or Tl can be too wide as well as too narrow."]}, "run_times": {"this_property": ["Our DFT code, r²SCAN DFPT permittivity and Born charges with their ground state (12 atoms, 5×5×5 k-mesh, further k-points of its own for the field's response): 32 s on 16 vCPUs (AMD EPYC).", "Our DFT code, RPA@r²SCAN dielectric matrix at one q-point with its ground state (12 atoms, 4 k-points, 1,006 empty bands, 150 eV screening cutoff): 22 s on 16 vCPUs (AMD EPYC).", "Our DFT code, DD-RSH-CAM single point, 2 runs (12 atoms, 54 k-points): 61 to 65 s each on 16 vCPUs (AMD EPYC).", "Our DFT code, DD-RSH-CAM's screened stand-in single point with band energies (12 atoms, 54 k-points, bands at 5 k-points): 2.5 min on 16 vCPUs (AMD EPYC).", "Our DFT code, HSE06 single point with band energies (12 atoms, 54 k-points, bands at 5 k-points): 1.7 min on 16 vCPUs (AMD EPYC).", "Our DFT code, HSE06 single point (12 atoms, 54 k-points): 33 s on 16 vCPUs (AMD EPYC).", "Our DFT code, r²SCAN single point with band energies (12 atoms, 5×5×5 k-mesh, bands at 4 k-points): 10 s on 4 vCPUs (AMD EPYC).", "Our DFT code, r²SCAN DFPT Γ-point phonons, permittivity and Born charges with their ground state (12 atoms, 5×5×5 k-mesh, further k-points of its own for the field's response): 73 s on 16 vCPUs (AMD EPYC).", "pydefect, finite-size charge corrections, 10 runs: 2 to 3 s each on 4 vCPUs, summing to 21 s.", "Its runs, timed or not, include those on the perfect crystal, and the semilocal search for the defect's structures."]}}